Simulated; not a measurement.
{"formula": "TiMo2AlC2", "space_group": "P6_3/mmc", "property": "phonon-limited electrical resistivity", "method": {"name": "Harmonic phonons and their coupling to the electrons by linear response in r²SCAN, without spin–orbit coupling, and then the Boltzmann equation, whose result our own script scales to the converged plasma energy", "program": "dft", "known_error": "In our tests it gave 0.35 to 1.6 times the measured resistivities of 37 compounds, and typically 0.85 times."}, "notes": ["The mesh of phonons stands for a supercell 12 Å wide. The electrons' smearing of 0.4 eV, with which the phonons were calculated, can hide a weak charge-density wave. For the sums over the Fermi surface, the phonons and their coupling were interpolated onto a much denser mesh.", "The resistivity that is given without an axis is the inverse of the conductivity's mean over directions, the mean free path is a mean too, and the plasma energy a root mean square.", "Spin fluctuations are left out, and if they are strong here they would add to the resistivity.", "In our tests on 20 superconductors, λ in r²SCAN was typically 1.5 times the value inferred from experiment."], "caution": "Some of these results are doubtful; see the notes after them.", "values": {"resistivity_300K_microohm_cm": 54, "resistivity_by_axis_300K_microohm_cm": {"a": 44, "c": 100}, "resistivity_rise_300K_percent_per_K": 0.41, "resistivity_77K_microohm_cm": 5.6, "resistivity_of_8nm_wire_along_best_of_three_axes_300K_microohm_cm": 56, "current_weighted_mean_free_path_300K_nm": 3.2, "drude_lifetime_300K_fs": 8.2, "electronic_thermal_conductivity_by_wiedemann_franz_300K_W_per_m_K": 14, "plasma_energy_eV": 3.3, "plasma_energy_by_axis_eV": {"a": 3.7, "c": 2.4}, "root_mean_square_fermi_speed_1e6_m_per_s": 0.32, "states_of_both_spins_at_fermi_level_per_eV_per_atom": 0.5, "electron_phonon_coupling_lambda": 0.57, "transport_electron_phonon_coupling": 0.6, "phonon_energy_below_which_half_of_the_transport_coupling_lies_meV": 24, "phonon_energy_below_which_half_of_the_resistivity_at_77K_lies_meV": 21}, "structure": {"cell": {"a": 2.988, "c": 18.74}, "sites": [["Ti", "2a", 0, 0, 0], ["Mo", "4f", "1/3", "2/3", 0.1336], ["Al", "2b", 0, 0, 0.25], ["C", "4f", "1/3", "2/3", 0.5684]], "relaxed_in": "r²SCAN", "starting_structure": "a calculated one from the Open Quantum Materials Database"}, "ground_state": {"method": "r²SCAN", "program": "dft", "energy_above_hull_meV_per_atom": 5, "magnetic_order": "none"}, "notes_on_the_results": {"notes": ["The density of states is averaged over much less than 0.1 eV, and a mean over that range differs from it.", "In μΩ cm, the resistivity is 1207 times the transport coupling, λ_tr, over the square of the plasma energy in eV, times 0.87 for how fully 300 K excites the phonons, and times 0.95 for the rest: the current favours the states that scatter least, and the bands change within kT of the Fermi level. The rise with temperature and the value at 77 K are by Ziman's formula, which at 77 K lay 10 to 80% above the full Boltzmann equation in our tests.", "The wire is a square one along a, the best of three directions at right angles, whose walls scatter every electron diffusely. Wires in other directions may differ: in our two tests on cubic metals, they gave up to 7% more in NiAl, and about twice as much in ReO₃.", "The mean free path isn't scaled to the converged plasma energy, and its convergence with the mesh for the Fermi surface wasn't checked. With an eighth of the points on the mesh for the Fermi surface, the resistivity comes out within 1%, and the wire's differs by under 1%. The full mesh's density of states is within 3% of the converged one. The phonons' own mesh wasn't refined. At q = (0, 0, 0.5) and q = (0.5, 0, 0.5) in the reciprocal axes of the cell that is given, where a distortion would double the primitive cell, the phonons are merely interpolated, so an instability there could be missed."]}, "run_times": {"this_property": ["r²SCAN single point, 2 runs (12 atoms): 7 s (128 k-points) and 37 s (867 k-points) on 4 vCPUs.", "r²SCAN relaxation (12 atoms, 294 k-points, 3 steps): 7 s on 16 vCPUs (AMD EPYC).", "r²SCAN DFPT electron–phonon coupling with its ground state, Boltzmann resistivity and Eliashberg equations (12 atoms, 432 k-points, 16-point q-mesh, 8,192-point fine k- and q-mesh): 29 min on 60 vCPUs (Intel Xeon).", "Together these used 29 vCPU-hours."]}}